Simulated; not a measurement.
{"formula": "Ag3NpCl8", "space_group": "R-3m", "property": "relaxed structure and formation energy", "method": {"name": "r²SCAN+rVV10", "program": "dft", "known_error": "On compounds of Pa to Cm in our tests, with or without rVV10, it missed over 50 measured formation enthalpies by 0.07 to 0.08 eV per atom and 147 volumes by 2.2% on average."}, "notes": ["A learned potential took the relaxation's first steps, and DFT finished it. No distortion of lower symmetry was looked for, except any that an order of spins or orbitals brings, so the crystal may be unstable against one.", "The values with spin–orbit coupling rest on a further run, with no atom moved and the spins started along c. All the others leave it out. With Pa to Cm we haven't tested the coupling's effect on the formation energy against measurement, and it can differ much between functionals and between programs.", "The hull is built from a list of measured and predicted phases of these elements, in the same method. Most of those were relaxed by a learned potential and then loosely by DFT, which in a few left the potential's cell as it was.", "In our tests the cohesive energies of 22 transition metals missed by 0.4 eV per atom on average, and a compound carries its elements' errors in proportion.", "In our tests the cohesive energies of Th to Cm missed by up to 1 eV per atom.", "The states at the Fermi level are averaged over about 0.1 eV.", "A label such as Cl1 counts that element's sites, in the structure's order.", "The formation energy is relative to fcc Ag, α-Np and Cl₂ molecules.", "Our list of phases has no other structure of this formula, so none was compared.", "A partly filled 5f shell has several states in r²SCAN, and a calculation can end in one that is up to 0.1 eV per atom above the lowest, with another gap and another ranking of the magnetic orders.", "The moments on neptunium are the spins alone, without the orbital moment, which opposes the spin and is usually as large or larger. The real moments on neptunium, and their order, may be quite different, or they may vanish.", "Neptunium has no stable isotope, so this crystal is radioactive.", "Without a U, r²SCAN+rVV10 can turn an insulating oxide or halide with moments into a metal.", "r²SCAN+rVV10 can give a metal moments that are too large, or that the real one lacks, and can choose the wrong order."], "caution": "Some of these results are doubtful; see the notes after them.", "values": {"formation_energy_eV_per_atom": -1.27, "energy_above_hull_meV_per_atom": 26, "cohesive_energy_eV_per_atom": 3.35, "band_gap_eV": 0.0, "states_at_fermi_level_per_eV_per_atom": 0.69, "unenhanced_sommerfeld_coefficient_mJ_per_K2_per_mol_of_atoms": 1.63, "density_g_per_cm3": 4.62, "volume_Å3_per_atom": 25.31, "magnetic_order": "antiferromagnetic", "kind_of_order_is_decided_in_this_method": false, "net_moment_μB_per_formula_unit": 0.0, "formation_energy_with_spin_orbit_eV_per_atom": -1.268, "band_gap_with_spin_orbit_eV": 0.0, "states_at_fermi_level_with_spin_orbit_per_eV_per_atom": 0.67, "dimensions_of_bonding": 2, "is_polar": false, "nearest_neighbours_Å": {"Ag–Cl": 2.53, "Np–Cl": 2.61}, "neighbours": {"Ag": "6 Cl (2 at 2.53 and 4 at 2.80 Å) [AgCl₆ octahedron, uneven bonds, angles 84 to 96°]", "Np": "6 Cl at 2.61 Å [NpCl₆ octahedron]", "Cl1": "3 Ag at 2.53 Å", "Cl2": "1 Np at 2.61 Å and 2 Ag at 2.80 Å"}, "shortest_distances_of_other_pairs_Å": {"Ag–Ag": 3.91, "Ag–Np": 3.91}, "lowest_mixture_of_other_formulas": [{"formula": "Ag3Cl4", "space_group": "P-1", "share_of_atoms": 0.583, "formation_energy_eV_per_atom": -0.66, "structure_is_by_analogy": true}, {"formula": "NpCl4", "space_group": "I4_1/a", "share_of_atoms": 0.417, "formation_energy_eV_per_atom": -2.186, "structure_is_by_analogy": true}], "energy_above_that_mixture_meV_per_atom": 26}, "structure": {"cell": {"a": 7.829, "c": 17.164}, "sites": [["Ag", "9d", 0.5, 0, 0.5], ["Np", "3b", 0, 0, 0.5], ["Cl", "6c", 0, 0, 0.2334], ["Cl", "18h", 0.1559, 0.8441, 0.5894]], "relaxed_in": "r²SCAN+rVV10", "before_relaxation": {"source": "a calculated one from the Alexandria database", "space_group": "R-3m", "cell": {"a": 8.205, "c": 18.335}, "sites": [["Ag", "9d", 0.5, 0, 0.5], ["Np", "3b", 0, 0, 0.5], ["Cl", "6c", 0, 0, 0.219], ["Cl", "18h", 0.1447, 0.8553, 0.5825]]}}, "notes_on_the_results": {"notes": ["Through its 6 Cl, Ag shares edges with 4 Ag and 2 Np. Through its 6 Cl, Np shares edges with 6 Ag.", "The strongest bonds, judged by their lengths, form layers, and the shortest contact between those is Cl–Cl at 3.58 Å.", "The NpCl₄ in the mixture lies 5 meV per atom below a measured form, which is in space group I4_1/amd (COD 4031207).", "The magnetic order is undecided, since the orders that were compared may have ended in different structures or states.", "In its magnetic order, a distortion strains the crystal by up to 0.3% and shifts atoms by up to 0.04 Å, which is averaged out in the structure that is given.", "Any gap is under 0.05 eV. Its Fermi level lies about 0.1 eV below a gap of about 1.1 eV, with 4 holes between them for every 48 atoms. r²SCAN puts the filled 5f levels of neptunium too high and the empty ones too low, which can close a gap."]}, "run_times": {"relaxation_and_ground_state": ["The learned potential PET-OMat, first guess at the structure, which DFT may not use (12 atoms): 10 s on 4 vCPUs (Intel Xeon).", "r²SCAN+rVV10 single point, 6 runs (12 atoms): from 27 s (108 k-points, light settings) to 1.9 min (3×3×3 k-mesh, spin-polarised) on 4 vCPUs, summing to 5.0 min.", "r²SCAN+rVV10 single point, 16 runs (spin-polarised): from 28 s (12 atoms, 256 k-points, light settings) to 16 min (48 atoms, 64 k-points, light settings) on 16 vCPUs, summing to 38 min.", "r²SCAN+rVV10 relaxation, 7 runs (spin-polarised): from 60 s (12 atoms, 5×5×5 k-mesh, 2 steps) to 53 min (48 atoms, 36 k-points, 18 steps) on 16 vCPUs (Intel Xeon), summing to 96 min.", "r²SCAN+rVV10 relaxation (24 atoms, 196 k-points, spin-polarised, 8 steps): 12 min on 32 vCPUs (Intel Xeon).", "r²SCAN+rVV10 single point with band energies (48 atoms, 128 k-points, bands at 69 k-points, spin-polarised): 30 min on 16 vCPUs (Intel Xeon).", "r²SCAN+rVV10 single point with density of states (48 atoms, 16 k-points, 128-point k-mesh for the density of states, spin-polarised): 9.0 min on 16 vCPUs (Intel Xeon).", "r²SCAN+rVV10+SOC single point with density of states (48 atoms, 16 k-points, 128-point k-mesh for the density of states): 1.8 h on 16 vCPUs (Intel Xeon).", "Together these used 81 vCPU-hours."]}}